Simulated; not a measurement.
{"formula": "SnH5C2PO3", "space_group": "Cc", "property": "Seebeck coefficient against doping and temperature", "of": {"carriers": "holes"}, "method": {"name": "Boltzmann equation at a constant relaxation time, on r²SCAN's bands with spin–orbit coupling and without rVV10", "program": "The DFT code and BoltzTraP2 26.3.1", "known_error": "In our only tests with gaps over 1 eV in r²SCAN, on three oxides and TiCoSb, whose gaps reach 2.2 eV, it fell short of all 14 measured coefficients, typically by a third. Our checks add no k-points between the lines that a note describes, so a value can occasionally be off by several times what they show, above all where many bands cross near an edge, as in a supercell."}, "notes": ["Each mass is that of one parabolic band with as many holes and the same conductivity or Seebeck coefficient.", "The values without an axis are for grains of all orientations side by side. In so low a symmetry the axes are the conductivity's principal ones, which are found anew at each doping and temperature.", "While one sign of carrier conducts, the coefficient depends on how the relaxation time changes with energy, and not on its length. The second set of values has scattering in proportion to the density of states, which in doped crystals missed measurements by more, nearly always falling short, and sometimes had the wrong sign.", "Doping only moves the Fermi level in the static crystal's bands, which is crude at 10²¹ per cm³. Phonon drag and polarons are left out, and whether the crystal can be so doped or so heated isn't calculated.", "The remaining notes are on the crystal's structure and ground state.", "The gap in r²SCAN+rVV10 is typically 20 to 30% too narrow, by our tests."], "caution": "Some of these results are doubtful; see the notes after them.", "structure": {"cell": {"a": 4.597, "b": 18.291, "c": 6.396, "beta": 99.19}, "sites": [["Sn", "4a", 0, 0.0707, 0], ["H", "4a", 0.0702, 0.2632, 0.188], ["H", "4a", 0.1562, 0.3739, 0.8399], ["H", "4a", 0.2418, 0.2433, 0.9662], ["H", "4a", 0.3222, 0.1696, 0.366], ["H", "4a", 0.411, 0.3044, 0.1615], ["C", "4a", 0.0313, 0.3497, 0.9548], ["C", "4a", 0.1988, 0.2866, 0.0749], ["P", "4a", 0.4401, 0.0774, 0.621], ["O", "4a", 0.2245, 0.4647, 0.2136], ["O", "4a", 0.231, 0.0273, 0.4747], ["O", "4a", 0.3017, 0.1122, 0.7995]], "relaxed_in": "r²SCAN+rVV10", "starting_structure": "a measured one from the Crystallography Open Database"}, "values": {"net_doping_per_cm3": [1e+18, 1e+19, 1e+20, 1e+21], "seebeck_coefficient_microvolt_per_K": {"300 K": [751, 553, 355, 160], "600 K": [800, 601, 402, 203], "900 K": [820, 622, 423, 222]}, "seebeck_coefficient_with_scattering_by_density_of_states_microvolt_per_K": {"300 K": [745, 547, 353, 188], "600 K": [845, 647, 449, 254], "900 K": [863, 665, 466, 265]}, "seebeck_coefficient_by_axis_microvolt_per_K": {"best conducting": {"300 K": [749, 551, 353, 159], "600 K": [801, 603, 404, 205], "900 K": [824, 626, 427, 227]}, "second": {"300 K": [766, 568, 369, 174], "600 K": [806, 608, 409, 207], "900 K": [818, 620, 421, 218]}, "third": {"300 K": [728, 530, 332, 130], "600 K": [759, 561, 362, 157], "900 K": [775, 577, 378, 173]}}, "conductivity_over_relaxation_time_1e18_per_ohm_m_s": {"300 K": [0.006, 0.06, 0.59, 5.3], "600 K": [0.0048, 0.048, 0.47, 4.5], "900 K": [0.0043, 0.043, 0.43, 4.2]}, "conductivity_over_relaxation_time_by_axis_1e18_per_ohm_m_s": {"best conducting": {"300 K": [0.012, 0.12, 1.2, 11], "600 K": [0.0097, 0.097, 0.96, 9.2], "900 K": [0.0089, 0.089, 0.89, 8.7]}, "second": {"300 K": [0.0041, 0.041, 0.41, 3.8], "600 K": [0.0036, 0.036, 0.36, 3.5], "900 K": [0.0033, 0.033, 0.33, 3.2]}, "third": {"300 K": [0.0016, 0.016, 0.16, 1.3], "600 K": [0.001, 0.01, 0.099, 0.87], "900 K": [0.00075, 0.0075, 0.074, 0.66]}}, "fermi_level_below_the_valence_band_top_eV": {"300 K": [-0.17, -0.11, -0.05, 0.02], "600 K": [-0.38, -0.27, -0.14, -0.01], "900 K": [-0.61, -0.43, -0.25, -0.06]}, "conductivity_mass_in_electron_masses": {"300 K": [4.7, 4.7, 4.8, 5.3], "600 K": [5.9, 5.9, 6.0, 6.3], "900 K": [6.5, 6.5, 6.5, 6.7]}, "seebeck_mass_in_electron_masses": {"300 K": [7.3, 7.3, 7.3, 6.7], "600 K": [5.3, 5.3, 5.3, 4.9], "900 K": [4.2, 4.2, 4.1, 3.9]}, "highest_power_factor_over_relaxation_time_1e10_W_per_m_K2_s": {"300 K": 14, "600 K": 18, "900 K": 21}, "doping_at_that_power_factor_per_cm3": {"300 K": 7e+20, "600 K": 1e+21, "900 K": 1e+21}, "seebeck_coefficient_at_that_power_factor_microvolt_per_K": {"300 K": 186, "600 K": 203, "900 K": 222}, "gap_of_these_bands_eV": 4.36}, "ground_state": {"method": "r²SCAN+rVV10", "program": "dft", "energy_above_hull_meV_per_atom": 17, "magnetic_order": "none"}, "notes_on_the_results": {"notes": ["The bands have a gap of 4.36 eV, against a gap of 4.39 eV without spin–orbit coupling.", "Within 0.3 eV of their top, the valence bands have maxima at a point near k = (0, 0, 0.32) (2 valleys) and at the zone-boundary point k = (0, 0, 0.5) (one valley, in one spin–orbit branch, 0.10 eV lower). Here k is in the reciprocal axes of the conventional cell. Valleys with a barrier of under 15 meV between them count as one. Where the coupling parts the spins, a valley that is named for a point may lie beside it. Where two bands cross, the interpolation can make the crossing look like a valley.", "The sums count the calculated bands' states within 1.2 eV of the band edges, with BoltzTraP2's limit on the Fermi function's argument (fd._FD_XMAX) set to 60. For the second set, our script finds the mean squared velocity at each energy in bins of 0.005 meV, on up to eight randomly shifted k-meshes.", "BoltzTraP2 interpolated the bands from 643 k-points that symmetry leaves distinct, and misses further points near the edges by about 1 meV. The crystal's lattice planes lie up to 9.1 Å apart, so each k-point near a band edge was put on a line of 12 across the zone, at right angles to those planes. As a check, the sums were repeated with lines of half as many, and with a Fourier series that is smoother from one line to the next, each time with other random shifts. That changes the given tables of Seebeck coefficients and conductivities by 2% or less, with a coefficient's size taken as at least 86 μV/K and at most 500.", "The highest power factor is sought among the dopings of 10¹⁷ to 10²¹ per cm³ that give the coefficient the carriers' own sign, and leave the Fermi level within 0.5 eV of the gap. At 600 and 900 K it is still rising at one of those limits."]}, "run_times": {"this_property": ["r²SCAN single point (24 atoms, 40 k-points): 16 s on 4 vCPUs (AMD EPYC).", "r²SCAN single point (24 atoms, 162 k-points): 14 s on 16 vCPUs (AMD EPYC).", "r²SCAN single point with band energies, 2 runs (24 atoms, 40 k-points): 13 s (bands at 43 k-points) and 16 s (bands at 104 k-points) on 16 vCPUs (AMD EPYC).", "r²SCAN single point with band energies (24 atoms, 40 k-points, bands at 15 k-points): 17 s on 4 vCPUs (AMD EPYC).", "r²SCAN+SOC single point with band energies, 3 runs (24 atoms, 40 k-points): from 38 s (bands at 56 k-points) to 85 s (bands at 211 k-points) on 16 vCPUs (AMD EPYC), summing to 2.8 min.", "r²SCAN+SOC single point with band energies, 2 runs (24 atoms, 40 k-points): 1.9 min (bands at 182 k-points) and 4.6 min (bands at 183 k-points) on 16 vCPUs (Intel Xeon).", "BoltzTraP2, band interpolation and Boltzmann transport, 3 runs (24 atoms, 12 bands): from 14 s to 19 s (both of those: 643 irreducible k-points) on 4 vCPUs (AMD EPYC), summing to 51 s.", "BoltzTraP2, band interpolation and search for valleys (24 atoms, 12 bands, 284 irreducible k-points): 3 s on 4 vCPUs (Intel Xeon).", "Together these used 2.7 vCPU-hours."]}}